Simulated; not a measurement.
{"material": "amorphous SiO₂/largely crystalline HfO₂ with an oxide layer of V, at 10.9×10¹⁴ cations/cm²", "family": "thinner and thicker dipole layers between amorphous silica and largely crystalline hafnia", "design": {"dopant": "V", "codopant": null, "share": 50, "cations": 12}, "added_cations_1e14_per_cm2": {"V": 10.88}, "method": "Learned potentials made this structure. NEP89 quenched the two films, and PET-MAD relaxed them, and then, with every mass set to 25 u, melted the middle of the stack at 5000 K, held it at 3200 K for 4.5 ps, cooled it to 1400 K in 9 ps and then to 100 K, and relaxed it. r²SCAN at 500 eV (PAW, Γ point, dipole correction) then relaxed it for up to 12 steps, towards 0.12 eV/Å. Atoms tagged 0 stayed where the potentials put them, and those tagged 2 moved as one body. The undoped stacks' and crystalline oxides' values were calculated beforehand in the DFT code, with the same PAW files. A threshold shift is the vacuum step of a blank, which is the same stack with a layer of HfO₂, less this stack's. Each film's order is measured by the strongest Bragg peak of its outermost 12 cations, which is 1 in a perfect crystal. With only that many atoms, even a glass has a sizeable peak by chance. They are mostly atoms that are held during the melt, so either film can be less ordered nearer the layer. A cell counts only if a chain of bonds to oxygen joins the silica to the hafnia. By our own rule, a bond is within 1.25 times the sum of two covalent radii, or 3.1 Å for Ag, Cd, Hg, Tl, Pb, Bi and Po. This test wasn't applied to the blank's cells, or to those of the check against measurements. The blank's layer has as many cations as this one. What HSE06 adds to the blank is taken from a blank with eight.", "check_against_measurements": "At this dose the method failed its check. With La, Al and Y, mean shifts from the blank were 0.37 V off, where predicting no shift gives 0.29, though the three came out in the measured order. From the stack with no layer, which wasn't the check's zero, they were 0.20 V off. The measured values were interpolated or scaled from other doses, and the other elements and quantities are unchecked at this one. No measured shift was compared for V.", "limits": "There is no silicon channel, gate metal or fixed charge, and the layer was put at the interface by hand. The potentials have no explicit long-range electrostatics. PET-MAD's energies favour large dipoles more than r²SCAN's do, so it probably exaggerates differences between layers. The slab's free faces can set its gap. The melt's height is fixed by an assumed volume for each oxide, which the added thickness mostly repeats.", "zero_of_the_shifts": "The blank only adds HfO₂ to HfO₂, which should shift nothing, yet its vacuum step lies 0.41 ± 0.05 V from that of the stack with no layer, for an unknown cause. So the zero of these shifts is unsure by about that much, and those from the blank were mostly more negative than the measured ones.", "threshold_shift_of_all_cells_V": {"mean": -0.652, "standard_error": 0.079, "cells": 111, "mean_from_the_stack_with_no_layer": -0.259}, "r2SCAN": {"vacuum_step_hafnia_less_silica_eV": -0.485, "slab_gap_eV": 0.734, "highest_filled_state_shares": {"Si": 0.0, "O": 0.96, "Hf": 0.04, "V": 0.0}, "lowest_empty_state_shares": {"Si": 0.01, "O": 0.27, "Hf": 0.0, "V": 0.72}, "threshold_shift_V": -1.031, "largest_force_left_eV_per_angstrom": 0.231, "dopants": {"V": {"effective_coordination_number": 3.85, "oxygen_bond_angstrom": 1.717, "share_of_its_oxygens_on_Si": 0.28, "share_of_its_oxygens_on_Hf": 0.51}}, "strongest_Bragg_peak_of_the_outermost": {"Hf": 1.0, "Si": 0.73}, "fewest_bonds_to_cut_to_part_the_films": 6, "Si_O_Si_bridges": 41, "oxygens_on_one_Si": 15, "O_O_bonds": 0}, "structure_from_the_learned_potentials": {"cell_angstrom": [10.5, 10.5, 32.0], "elements": "Si Si O O O Si O Si Si O O Si O O Si O O O O O O Si O O Si Si Si Si O O O Si O O O O Si O Si O O O O O Si O O O Si O O Si O Si O O Si O O O Si O Si O O O O O Si O Si O Hf O Hf O O O O O O O O O Hf Hf Hf Hf O O O O O O O Hf Hf Hf O O O O O Hf Hf O O O O Hf O Hf O O O Hf O Hf Hf O Hf O O Hf O O O O Hf Hf Hf O Hf O O O O O Hf O Hf O O O O O O V O O O O V V O O O O O V V V O O O O V O O V O O O O O O V V O O O V V O O O", "tags": "110100111011100001001011010000100110001000000011011111000101111100111011111111111121212121222112112221222221222212122122121212212121112121111222111111111111111111111111111111111111111111", "positions_angstrom": [[0.232, 5.993, 10.222], [5.574, 7.429, 9.552], [6.332, 1.3, 5.27], [1.814, 8.219, 13.143], [5.314, 8.679, 8.478], [4.929, 1.329, 6.124], [4.685, 1.823, 11.564], [8.12, 4.235, 10.67], [9.341, 8.491, 10.075], [9.841, 3.925, 6.998], [6.468, 3.65, 10.796], [9.667, 9.576, 17.345], [2.223, 3.768, 11.114], [1.359, 10.039, 5.517], [8.41, 9.022, 7.464], [3.289, 8.158, 5.697], [5.456, 6.79, 6.494], [1.724, 5.712, 9.672], [3.045, 9.826, 7.71], [9.927, 9.384, 7.036], [4.329, 6.473, 10.055], [8.284, 3.799, 7.459], [2.634, 1.61, 9.815], [9.288, 2.5, 23.073], [10.483, 0.13, 6.162], [7.02, 7.993, 14.771], [7.74, 1.018, 6.045], [6.879, 6.454, 7.188], [4.402, 2.863, 6.204], [0.426, 1.409, 7.032], [0.137, 9.258, 10.833], [3.821, 6.833, 6.476], [3.861, 0.31, 5.434], [6.493, 2.643, 13.234], [7.682, 5.69, 11.357], [8.003, 7.577, 6.86], [0.567, 2.962, 7.424], [3.082, 6.84, 7.955], [1.436, 2.59, 10.316], [7.867, 2.301, 7.031], [8.279, 9.181, 9.056], [9.19, 0.723, 5.291], [6.716, 6.516, 8.807], [3.444, 5.372, 5.85], [4.472, 10.071, 8.483], [1.948, 3.514, 6.849], [8.26, 7.67, 15.724], [4.37, 10.246, 10.064], [2.856, 9.693, 6.08], [10.013, 7.199, 9.356], [8.681, 3.176, 11.845], [3.242, 5.76, 9.1], [6.134, 7.891, 10.993], [8.11, 2.566, 13.193], [8.104, 3.951, 9.051], [0.556, 2.949, 9.042], [3.469, 4.04, 6.8], [2.828, 8.162, 15.56], [7.447, 10.14, 6.826], [7.01, 7.158, 13.399], [5.565, 3.12, 11.975], [0.338, 6.728, 11.737], [2.826, 4.059, 12.592], [9.824, 4.759, 10.487], [3.98, 4.497, 8.305], [5.157, 0.792, 7.658], [9.694, 8.7, 13.64], [4.0, 6.87, 17.763], [3.622, 0.881, 10.875], [7.414, 4.981, 6.763], [7.309, 7.144, 11.815], [8.576, 8.136, 11.46], [3.628, 2.168, 19.025], [0.374, 6.606, 21.339], [7.495, 1.691, 22.575], [3.675, 1.321, 17.095], [2.251, 8.098, 23.041], [5.591, 2.005, 19.41], [1.891, 5.725, 19.501], [8.151, 5.405, 21.825], [5.907, 7.962, 23.094], [0.687, 0.254, 22.009], [2.345, 9.593, 26.721], [9.149, 5.399, 16.49], [2.343, 2.909, 25.196], [4.094, 5.573, 19.344], [5.842, 8.158, 25.201], [0.584, 7.557, 19.308], [4.093, 6.755, 24.715], [3.302, 0.437, 19.867], [9.344, 9.589, 26.726], [7.592, 9.277, 24.908], [2.342, 1.533, 26.668], [9.332, 8.2, 23.032], [4.25, 3.033, 15.118], [4.095, 0.244, 26.293], [8.145, 3.696, 16.384], [7.685, 7.116, 22.591], [2.343, 6.784, 26.671], [0.593, 9.276, 24.905], [0.596, 6.756, 24.714], [7.422, 7.561, 20.599], [0.593, 4.027, 24.903], [5.843, 2.91, 25.196], [7.594, 0.242, 26.294], [2.341, 4.342, 26.722], [7.592, 6.757, 24.715], [9.491, 6.295, 18.923], [4.092, 1.506, 24.712], [7.594, 5.493, 26.294], [0.596, 1.505, 24.71], [9.343, 2.909, 25.195], [7.85, 3.852, 18.529], [5.844, 4.338, 26.725], [2.459, 2.818, 23.081], [4.093, 5.493, 26.296], [7.594, 1.505, 24.711], [7.443, 9.465, 19.904], [0.594, 5.492, 26.293], [9.344, 6.78, 26.668], [0.672, 2.083, 22.572], [4.094, 4.027, 24.907], [4.148, 7.227, 20.507], [9.343, 8.159, 25.2], [5.882, 5.114, 19.813], [4.096, 9.279, 24.904], [9.343, 1.529, 26.664], [3.622, 3.689, 20.451], [2.344, 8.159, 25.198], [4.174, 3.811, 22.415], [0.594, 0.244, 26.292], [5.776, 2.681, 22.99], [4.088, 7.228, 22.532], [4.244, 3.969, 17.809], [5.843, 9.587, 26.73], [8.009, 0.943, 19.08], [9.344, 4.34, 26.723], [5.126, 5.469, 22.521], [7.766, 5.558, 19.901], [0.598, 3.723, 21.257], [0.571, 8.791, 22.071], [5.844, 1.527, 26.663], [7.594, 4.027, 24.906], [5.84, 6.778, 26.67], [8.296, 9.114, 18.05], [9.655, 2.606, 17.261], [3.626, 5.882, 15.219], [8.909, 10.132, 14.236], [8.676, 3.149, 14.577], [6.322, 4.793, 15.943], [3.122, 0.495, 14.56], [0.212, 0.154, 17.99], [3.858, 9.305, 20.28], [7.241, 2.389, 19.351], [2.625, 5.439, 22.248], [7.496, 10.494, 21.639], [7.276, 9.572, 14.329], [2.23, 2.793, 13.502], [2.676, 0.193, 12.018], [0.575, 1.81, 17.497], [0.335, 8.315, 12.332], [8.695, 6.837, 17.281], [5.48, 9.393, 19.524], [2.274, 5.481, 13.107], [6.456, 2.432, 16.748], [7.224, 6.555, 17.922], [2.144, 6.764, 14.335], [10.476, 8.145, 17.381], [9.93, 8.787, 20.318], [1.563, 1.21, 12.903], [8.575, 0.958, 13.217], [0.494, 0.366, 13.768], [0.802, 6.432, 15.051], [7.67, 2.847, 20.925], [9.348, 10.328, 15.896], [2.05, 8.64, 20.186], [4.106, 7.235, 16.114], [3.081, 1.742, 15.566], [5.618, 7.914, 15.542], [1.571, 2.513, 18.648], [4.427, 4.162, 12.524], [5.266, 3.59, 16.415], [1.359, 5.245, 21.125], [4.141, 9.426, 21.858], [0.645, 1.79, 11.525], [1.345, 2.011, 15.959]]}, "structure_after_r2SCAN": {"cell_angstrom": [10.5, 10.5, 32.0], "elements": "Si Si O O O Si O Si Si O O Si O O Si O O O O O O Si O O Si Si Si Si O O O Si O O O O Si O Si O O O O O Si O O O Si O O Si O Si O O Si O O O Si O Si O O O O O Si O Si O Hf O Hf O O O O O O O O O Hf Hf Hf Hf O O O O O O O Hf Hf Hf O O O O O Hf Hf O O O O Hf O Hf O O O Hf O Hf Hf O Hf O O Hf O O O O Hf Hf Hf O Hf O O O O O Hf O Hf O O O O O O V O O O O V V O O O O O V V V O O O O V O O V O O O O O O V V O O O V V O O O", "tags": "110100111011100001001011010000100110001000000011011111000101111100111011111111111121212121222112112221222221222212122122121212212121112121111222111111111111111111111111111111111111111111", "positions_angstrom": [[0.27, 6.089, 10.246], [5.602, 7.444, 9.57], [6.332, 1.3, 5.27], [1.904, 8.366, 13.067], [5.314, 8.679, 8.478], [4.929, 1.329, 6.124], [4.863, 1.909, 11.373], [8.162, 4.369, 10.666], [9.379, 8.577, 10.085], [9.841, 3.925, 6.998], [6.504, 3.888, 10.832], [9.613, 10.071, 17.497], [2.207, 3.861, 11.148], [1.359, 10.039, 5.517], [8.41, 9.022, 7.464], [3.289, 8.158, 5.697], [5.456, 6.79, 6.494], [1.758, 5.781, 9.711], [3.045, 9.826, 7.71], [9.927, 9.384, 7.036], [4.358, 6.487, 10.061], [8.284, 3.799, 7.459], [2.65, 1.693, 9.86], [9.055, 3.062, 23.267], [10.483, 0.13, 6.162], [7.115, 8.314, 14.763], [7.74, 1.018, 6.045], [6.879, 6.454, 7.188], [4.402, 2.863, 6.204], [0.426, 1.409, 7.032], [0.201, 9.344, 10.819], [3.821, 6.833, 6.476], [3.861, 0.31, 5.434], [6.52, 2.718, 13.211], [7.815, 5.857, 11.375], [8.003, 7.577, 6.86], [0.567, 2.962, 7.424], [3.082, 6.84, 7.955], [1.438, 2.66, 10.348], [7.867, 2.301, 7.031], [8.279, 9.181, 9.056], [9.19, 0.723, 5.291], [6.716, 6.516, 8.807], [3.444, 5.372, 5.85], [4.472, 10.071, 8.483], [1.948, 3.514, 6.849], [8.328, 8.139, 15.791], [4.304, 10.258, 10.06], [2.856, 9.693, 6.08], [10.047, 7.282, 9.375], [8.707, 3.378, 11.908], [3.266, 5.778, 9.11], [6.167, 7.938, 11.001], [8.128, 2.841, 13.292], [8.104, 3.951, 9.051], [0.556, 2.949, 9.042], [3.469, 4.04, 6.8], [2.907, 8.46, 15.481], [7.447, 10.14, 6.826], [7.117, 7.366, 13.455], [5.619, 3.217, 11.945], [0.349, 6.826, 11.765], [2.847, 4.204, 12.606], [9.864, 4.836, 10.42], [3.98, 4.497, 8.305], [5.157, 0.792, 7.658], [9.828, 8.932, 13.649], [4.062, 7.335, 17.785], [3.696, 0.979, 10.869], [7.414, 4.981, 6.763], [7.38, 7.288, 11.856], [8.615, 8.313, 11.488], [3.568, 2.787, 19.186], [0.3, 7.198, 21.488], [7.274, 2.26, 22.777], [3.706, 1.832, 17.263], [1.992, 8.643, 23.221], [5.526, 2.586, 19.496], [1.81, 6.24, 19.673], [7.982, 5.935, 21.946], [5.646, 8.571, 23.278], [0.448, 0.757, 22.344], [2.08, 10.15, 26.921], [9.165, 5.841, 16.59], [2.078, 3.466, 25.396], [4.042, 6.145, 19.487], [5.577, 8.715, 25.401], [0.609, 8.095, 19.454], [3.828, 7.312, 24.915], [3.219, 1.094, 20.064], [9.08, 10.146, 26.926], [7.328, 9.834, 25.108], [2.077, 2.09, 26.868], [8.977, 8.692, 23.243], [4.233, 3.465, 15.221], [3.83, 0.801, 26.493], [8.092, 4.167, 16.501], [7.342, 7.559, 22.789], [2.078, 7.34, 26.871], [0.328, 9.833, 25.105], [0.331, 7.312, 24.914], [7.373, 8.155, 20.774], [0.328, 4.583, 25.103], [5.578, 3.467, 25.396], [7.329, 0.799, 26.494], [2.076, 4.898, 26.922], [7.327, 7.314, 24.915], [9.49, 6.831, 19.034], [3.827, 2.062, 24.912], [7.329, 6.05, 26.494], [0.331, 2.062, 24.91], [9.079, 3.466, 25.395], [7.857, 4.398, 18.672], [5.58, 4.895, 26.925], [2.223, 3.389, 23.271], [3.828, 6.05, 26.496], [7.33, 2.062, 24.911], [7.308, 10.052, 20.058], [0.329, 6.049, 26.493], [9.079, 7.337, 26.868], [0.446, 2.61, 22.802], [3.829, 4.584, 25.108], [4.056, 7.678, 20.706], [9.079, 8.716, 25.4], [5.854, 5.721, 19.874], [3.832, 9.836, 25.104], [9.078, 2.086, 26.864], [3.568, 4.289, 20.626], [2.08, 8.716, 25.398], [3.986, 4.413, 22.651], [0.329, 0.801, 26.492], [5.551, 3.242, 23.178], [3.857, 7.814, 22.702], [4.186, 4.496, 17.912], [5.578, 10.144, 26.93], [7.982, 1.518, 19.273], [9.079, 4.896, 26.923], [5.014, 6.055, 22.743], [7.732, 6.161, 20.029], [0.439, 4.286, 21.43], [0.222, 9.284, 22.461], [5.58, 2.084, 26.863], [7.329, 4.584, 25.106], [5.576, 7.335, 26.871], [8.254, 9.704, 18.25], [9.616, 3.059, 17.286], [3.737, 6.192, 15.282], [9.049, 10.384, 14.301], [8.51, 3.575, 14.664], [6.277, 5.271, 16.093], [3.279, 0.84, 14.759], [0.173, 0.665, 18.092], [3.737, 9.924, 20.268], [7.193, 2.96, 19.512], [2.462, 5.994, 22.453], [7.325, 11.092, 21.785], [7.402, 9.852, 14.2], [2.239, 2.993, 13.568], [2.847, 0.414, 12.149], [0.556, 2.304, 17.585], [0.397, 8.437, 12.334], [8.751, 7.283, 17.38], [5.394, 9.976, 19.62], [2.403, 5.663, 13.127], [6.424, 2.93, 16.916], [7.248, 7.092, 17.98], [2.283, 6.972, 14.344], [10.404, 8.632, 17.52], [10.119, 9.387, 20.531], [1.663, 1.372, 12.999], [8.79, 1.302, 13.408], [0.666, 0.492, 13.907], [0.955, 6.64, 15.09], [7.51, 3.399, 21.109], [9.334, 10.672, 15.968], [2.314, 9.139, 19.545], [4.195, 7.603, 16.124], [3.118, 2.124, 15.706], [5.689, 8.296, 15.504], [1.519, 3.087, 18.714], [4.443, 4.197, 12.498], [5.206, 4.057, 16.545], [1.23, 5.779, 21.289], [3.806, 9.88, 21.897], [0.707, 1.864, 11.606], [1.355, 2.34, 16.047]]}, "notes_on_the_results": {"note": "This is one small cell. Its step scatters from cell to cell by 0.6 to 1.2 V, depending on the layer, so only the mean of many is a prediction. A state's shares are as the DFT code divides it among the atoms, and another division would give other shares. In 27 of the 111 cells in the mean, cutting 3 bonds or fewer would part the two films. The other 84 have a mean shift of −0.61 ± 0.08 V."}, "run_times": ["melt and quench of 2 cells with the learned potential PET-MAD, 64 runs (186 atoms): 2,496 to 8,073 s each on 4 vCPUs (AMD EPYC, Intel Xeon).", "r²SCAN relaxation, 127 runs (186 atoms): 136 to 1,476 s each on 16 vCPUs (AMD EPYC, Intel Xeon).", "HSE06 single point, 4 runs (186 atoms): 783 to 1,793 s each on 16 vCPUs (AMD EPYC, Intel Xeon)."]}